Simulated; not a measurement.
{"formula": "Ti4V9Al11", "space_group": "Cmmm", "property": "Bader charges", "method": {"name": "r²SCAN, with Bader's analysis of the density", "program": "our DFT code", "known_error": "In our tests on over 100 crystals, our DFT code's and VASP's mean charges of an element differed by 0.01 e in the median, and by about 0.3 e at most, in perchlorates, where our DFT code's match a calculation with all the electrons."}, "notes": ["Sites are numbered by element in the order of the structure's list, and are given only where an element's atoms differ by 0.05 e or more.", "A Bader charge is not an oxidation state: in a salt it's usually smaller, and in an alloy it also counts how the atoms share the space.", "Our own script averages the atoms' charges, and gives any maximum of the density on a bond between two like atoms of a non-metal or metalloid to those atoms.", "Electrons between the atoms, as in an electride, count as an atom's unless the density has a maximum there.", "The remaining notes are on the crystal's structure and ground state.", "r²SCAN's large moments on V made several metals' volumes over 5% too large in our tests."], "caution": "The crystal's structure or ground state is in some doubt; see the notes after the results.", "structure": {"cell": {"a": 16.348, "b": 16.269, "c": 2.722}, "sites": [["Ti", "8p", 0.0845, 0.1344, 0], ["V", "2a", 0, 0, 0], ["V", "8p", 0.0861, 0.3808, 0], ["V", "8p", 0.2521, 0.3759, 0], ["Al", "2c", 0.5, 0, 0.5], ["Al", "4h", 0.1527, 0, 0.5], ["Al", "4h", 0.3269, 0, 0.5], ["Al", "4j", 0, 0.26, 0.5], ["Al", "8q", 0.1681, 0.2557, 0.5]], "relaxed_in": "r²SCAN", "starting_structure": "a calculated one from the Alexandria database"}, "values": {"mean_charges_e": {"Ti": 0.69, "V": 0.19, "Al": -0.41}, "charges_of_unlike_sites_e": {"V1": -0.24, "V2": 0.27, "V3": 0.22, "Al1": -0.25, "Al2": -0.54, "Al3": -0.27, "Al4": -0.46, "Al5": -0.43}, "mean_basin_volumes_Å3": {"Ti": 12.6, "V": 14.3, "Al": 16.6}}, "ground_state": {"method": "r²SCAN", "program": "our DFT code", "energy_above_hull_meV_per_atom": 93, "magnetic_order": "antiferromagnetic"}, "notes_on_the_results": {"notes": ["The remaining notes are on the crystal's structure and ground state.", "Only some starts reach its moments, and DFT often gives such a metal moments that the real one lacks, so this one's may not be real."]}, "run_times": {"this_property": ["Our DFT code, r²SCAN single point with Bader charges (48 atoms, 160 k-points, spin-polarised): 2.7 min on 16 vCPUs (Intel Xeon)."]}}